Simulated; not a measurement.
{"step": "N2H4* → 2 NH2*", "face": "Rh(100)", "about": "Part of a network of reactions for the thermal atomic layer deposition of Rh on itself. The slab was cut from the crystal at rev-vdW-DF2's lattice (a = 3.811 Å), and is 7.6 Å thick, with its lowest 60% of atoms held. In rev-vdW-DF2 its surface energy is 14% above that of the lowest face that was tried, (111). In rev-vdW-DF2's tests of this slab with Cl, CO and an adatom, a finer k-mesh than the energies' moved an energy of adsorption by up to 0.01 eV (0.6%), a wider cell (where the site was the same) by 0.007 eV (0.4%), and more held layers by 0.02 eV (1.1%), where the percentages are of those energies' mean size.", "method": "Plane-wave PAW DFT in our DFT code. rev-vdW-DF2 made the structures and vibrations, from starts that learned potentials proposed, and r²SCAN+rVV10, optB88-vdW and RPBE are single points on those structures. optB88-vdW is close kin to rev-vdW-DF2, so their agreement shows little, and RPBE has no dispersion, so it binds large fragments too weakly. A star marks what is adsorbed. Each fragment is alone in its cell on a clean face, where a film that grows is crowded and rough. Energies are electronic, with no zero-point energy unless they say so. The slab is Rh80, with its lowest 48 atoms held, in a cell of 1.16 nm² by 22.5 Å, with a dipole correction. Its k-mesh is 2×2 shifted for structures and 3×3 for energies, which are extrapolated from a Gaussian smearing of 0.2 eV. Each energy had a search for lower electronic states. rev-vdW-DF2's also tested for a magnet, and the other methods have spin only where it found one. Wavenumbers are with the slab held still, so by the reduced mass the stretch of a bond to one of its atoms is too low, by up to about half where that atom is much the lighter. Reactants and products are each at their lowest found, and apart, from runs that aren't among those timed here. Free molecules and solids were relaxed in rev-vdW-DF2 too, in cells and meshes of their own, and each method has one cutoff for them and the slab. Atoms count as bonded within 1.22 times the sum of their covalent radii plus 0.1 Å, and hollows of different stacking aren't told apart.", "search": "The learned potential PET-MAD began 18 scans and 40 guesses with the bonds half made, and refined the lowest, which it also tried at 24 other places. Another learned potential climbed from 32 copies of the lowest tops. DFT tried 2 of the lowest paths, and a lower one may exist. Moves between sites and conformers are taken to be faster than the step. One calculator jumped between all these structures, which is the likely cause of any warning on its trajectory's energy.", "known_errors": ["Against 15 barriers of small molecules on Ru, Rh, Ir and NiAl, derived from measurements (three are those of functionals that match molecular beams, one of them RPBE), the mean absolute error was 0.41 eV (46% of the mean size) in rev-vdW-DF2, 0.50 (55%) in r²SCAN+rVV10, 0.35 (39%) in optB88-vdW and 0.16 (18%) in RPBE. On average rev-vdW-DF2 put the 7 from the gas 0.56 eV (77%) too low, the 5 splittings on the surface 0.29 eV (31%) too low and the 3 recombinations 0.28 eV (22%) too high. In rev-vdW-DF2, 29 differences between them of over 0.2 eV (0.87 on average) were 58% off, and 86% had the right sign. So rev-vdW-DF2 missed our pass mark (0.2 eV and 25%, with differences under 50% off and 85% right in sign). RPBE met it. Trends between faces are barely tested. No measured case had a halogen, a precursor or a large ligand, or was on Mo or a silicide.", "A random 162 steps were searched again on PET-MAD alone, about three times as hard and from another seed. In rev-vdW-DF2 its top was over 0.1 eV lower (about 14% of a typical barrier) in 24, and that much higher in 11. Only 10 of the lower ones were converged saddles that lead to the products, and those were at most 0.5 eV lower.", "As a test of the program alone, VASP made r²SCAN+rVV10 single points on the same structures for 1099 steps of smaller fragments without spin. Its barriers differed from our DFT code's by a mean 0.004 eV (0.6% of their mean size), and by at most 0.03."], "outcome": "The top is a saddle that was converged on DFT's forces, with a negative curvature along its mode. DFT relaxations from its two sides gave the structures before and after it. Those could stop at 0.05 eV/Å, so either may be a shelf and no true minimum.", "top_above_the_reactants_eV": {"rev-vdW-DF2": 0.42, "r²SCAN+rVV10": 0.52, "optB88-vdW": 0.37, "RPBE": 0.36, "range": "0.16 eV, 38% of their mean size (0.15 eV without RPBE)"}, "top_above_the_free_molecule_eV": {"rev-vdW-DF2": -1.26, "r²SCAN+rVV10": -1.37, "optB88-vdW": -1.29, "RPBE": -0.39, "range": "0.98 eV, 91% of their mean size (0.11 eV without RPBE)", "signs": "agree"}, "reaction_energy_eV": {"rev-vdW-DF2": -1.85, "r²SCAN+rVV10": -2.01, "optB88-vdW": -1.88, "RPBE": -1.78, "range": "0.23 eV, 12% of their mean size (0.16 eV without RPBE)", "signs": "agree"}, "rates": {"about": "By transition-state theory, at kT/h over the highest in free energy of the top and the two sides, with no tunnelling, diffusion or count of equivalent paths. Where two fragments meet, a constant is per site, and is to be multiplied by both coverages. The adsorbate's atoms vibrate harmonically on a rigid slab, with imaginary modes and those under 50 cm⁻¹ raised to that, which understates the entropy of what is loosely bound.", "°C": [200, 300, 400], "forward": {"rev-vdW-DF2_zero_point_change_to_the_top_eV": -0.13, "rev-vdW-DF2_prefactor_over_the_top_at_300_°C_per_s": "1.3e+13", "log10_rate_constant_per_s": {"rev-vdW-DF2": [9.9, 10.6, 11.0], "r²SCAN+rVV10": [8.8, 9.7, 10.3], "optB88-vdW": [10.5, 11.0, 11.4], "RPBE": [10.5, 11.0, 11.4], "range": [1.7, 1.3, 1.1], "range_without_RPBE": [1.7, 1.3, 1.1]}}, "backward": {"rev-vdW-DF2_zero_point_change_to_the_top_eV": -0.05, "rev-vdW-DF2_prefactor_over_the_top_at_300_°C_per_s": "2.1e+13", "log10_rate_constant_per_s": {"rev-vdW-DF2": [-10.4, -6.2, -3.2], "r²SCAN+rVV10": [-13.2, -8.5, -5.2], "optB88-vdW": [-10.1, -6.0, -3.1], "RPBE": [-9.1, -5.1, -2.3], "range": [4.1, 3.4, 2.9], "range_without_RPBE": [3.1, 2.5, 2.1]}}, "from_the_gas": {"about": "Of an ideal gas that is trapped at every collision, and then either leaves or takes this step, on 15 sites a nm².", "collisions_per_site_and_s_at_10_Pa": [14000.0, 13000.0, 12000.0], "log10_chance_per_collision": {"rev-vdW-DF2": [0.0, 0.0, 0.0], "r²SCAN+rVV10": [0.0, 0.0, 0.0], "optB88-vdW": [0.0, 0.0, 0.0], "RPBE": [-0.1, -0.3, -0.6], "range": [0.1, 0.3, 0.6], "range_without_RPBE": [0.0, 0.0, 0.0]}}}, "in_rev-vdW-DF2": {"apart": {"N2H4*": "N to 1 Rh (×2)", "NH2*": "N to 2 Rh"}, "along_the_path": {"before": {"eV_against_the_top_on_the_structures_mesh": -0.37, "parting_N1–N4_Å": 1.47, "bonded": "N to 1 Rh (×2)"}, "top": {"eV_against_the_top_on_the_structures_mesh": 0.0, "parting_N1–N4_Å": 1.99, "bonded": "N to 1 Rh (×2)"}, "after": {"eV_against_the_top_on_the_structures_mesh": -2.25, "parting_N1–N4_Å": 5.38, "bonded": "N to 2 Rh (×2)"}}, "at_the_top": {"bonds_to_the_slab_Å": {"N1–Rh(s)": [1.98], "N4–Rh(s)": [1.98]}, "own_bonds_Å": {"N1–H2": 1.02, "N1–H3": 1.02, "N4–H5": 1.02, "N4–H6": 1.02}, "bader_charge_e": -0.07, "bader_charges_e": {"N1": -0.79, "H2": 0.38, "H3": 0.38, "N4": -0.79, "H5": 0.38, "H6": 0.38}, "work_function_eV": {"clean": 5.37, "with_it": 4.34}, "d_band_centre_of_the_bonded_atoms_when_clean_eV": -1.69, "largest_move_of_a_slab_atom_Å": 0.14, "wavenumbers_cm-1": "265i 91 109 190 448 453 509 552 736 741 765 812 1420 1442 3325 3330 3442 3444", "structure_Å": "N1 0.00 0.00 2.07; H2 0.21 -0.84 2.62; H3 0.20 0.85 2.61; N4 -1.99 0.00 2.07; H5 -2.19 0.84 2.62; H6 -2.19 -0.85 2.61; Rh(s) 0.40 0.00 0.13; Rh(s) -2.38 0.00 0.13"}}, "notes": ["No barrier was sought between the gas and its adsorbed state."], "run_times": ["a search for a fragment's poses with the learned potential PET-MAD (86 atoms): 205 s on 16 vCPUs (Intel Xeon).", "a search for a step's saddles with the learned potential PET-MAD (86 atoms): 2,417 s on 16 vCPUs (Intel Xeon).", "rev-vdW-DF2 search for a saddle and its ends in our DFT code, with the learned potential PET-MAD choosing the steps (86 atoms): 788 s on 16 vCPUs (AMD EPYC).", "rev-vdW-DF2 relaxation of a slab in our DFT code (80 atoms): 67 s on 16 vCPUs (Intel Xeon).", "rev-vdW-DF2 single point on a slab in our DFT code, with a search for lower electronic states, 3 runs (80 to 86 atoms): 26 to 531 s each on 16 vCPUs (AMD EPYC).", "r²SCAN+rVV10 single point on a slab in our DFT code, with a search for lower electronic states, 2 runs (80 to 86 atoms): 216 to 309 s each on 16 vCPUs (AMD EPYC, Intel Xeon).", "optB88-vdW single point on a slab in our DFT code, with a search for lower electronic states, 2 runs (80 to 86 atoms): 98 to 140 s each on 16 vCPUs (Intel Xeon).", "RPBE single point on a slab in our DFT code, with a search for lower electronic states, 2 runs (80 to 86 atoms): 41 to 56 s each on 16 vCPUs (AMD EPYC, Intel Xeon).", "searches for saddles and their ends with a learned potential, and not DFT (86 atoms): 19 s on one shared H100.", "rev-vdW-DF2 force constants of an adsorbate by finite differences in our DFT code (86 atoms): 2,293 s on 16 vCPUs (Intel Xeon)."]}